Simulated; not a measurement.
{"formula": "SrInMoF6", "space_group": "P-31c", "property": "magnetocrystalline anisotropy and orbital moments", "method": {"name": "r²SCAN with spin–orbit coupling, in the projected form, by second variation", "program": "dft", "known_error": "On insulators with first-row d³ or high-spin d⁵ ions in our tests, it missed the measured anisotropy by up to 0.35 meV per magnetic atom. On eight of those in the DFT code, second variation missed by up to 0.13 meV, which was half of that crystal's measured value, and gave the wrong sign for one with a tiny anisotropy. r²SCAN has no unique form for spins that can tilt. On 60 random magnets with small cells, in the DFT code but with older PAW data and coarser k-meshes, the spin–orbit part in its multicollinear form, which we trust less, differed from the projected form's by a median of 21%, and had the other sign for 6. In the projected form, second variation came within 10% of self-consistent runs for 56 of the 58 of those that had both."}, "notes": ["These values belong to the calculated collinear order, which may well not be the real one, and another order would have others.", "The anisotropy field is 2K/M, the magnetic hardness is √(K/μ₀M²), and the bound on the energy product is for a coercivity as large as that field.", "With 4d and 5d ions we have set three insulators against measurements, whose sizes are uncertain by a factor of two or three. For SrRu₂O₆ and NaOsO₃ r²SCAN gave the measured easy axis, but a smaller size, by up to about five times, or fifteen with canting left out. For (NH₄)₂ReF₆, with rubidium standing in for its ammonium, it gave about twice the size that a powder's susceptibility suggests, and the other sign.", "The anisotropy is for 0 K, and includes the dipolar energy. We haven't tested the orbital moments against measurements.", "The remaining notes are on the crystal's structure and ground state.", "The gap in r²SCAN+U may be too narrow, but a U on Mo or W can also open a gap in a crystal that is really a metal.", "r²SCAN+U can choose the wrong magnetic order, or give one to a crystal that really has none."], "caution": "The crystal's structure or ground state is in some doubt; see the notes after the results.", "structure": {"cell": {"a": 6.246, "c": 9.881}, "sites": [["Sr", "2c", "1/3", "2/3", 0.25], ["In", "2b", 0, 0, 0], ["Mo", "2d", "2/3", "1/3", 0.25], ["F", "12i", 0.0427, 0.3918, 0.6403]], "relaxed_in": "r²SCAN+U (U = 2.7 eV on Mo)", "starting_structure": "a calculated one from the Alexandria database"}, "values": {"anisotropy_constant_MJ_per_m3": 0.75, "anisotropy_energy_meV_per_magnetic_atom": 0.79, "easy_axis": "c", "direction_is_clear_of_the_known_error": true, "anisotropy_field_T": 9.0, "magnetic_hardness_parameter": 4.65, "bound_on_the_energy_product_kJ_per_m3": 9, "spin_magnetisation_T": 0.21, "orbital_moments_μB": {"spins along c": {"Mo": -0.075}, "spins along [1 −1 0]": {"Mo": -0.066}}}, "ground_state": {"method": "r²SCAN+U", "program": "dft", "energy_above_hull_meV_per_atom": 120, "magnetic_order": "ferromagnetic", "kind_of_order_is_decided_in_this_method": false}, "notes_on_the_results": {"notes": ["Spin–orbit coupling is added to the collinear state by second variation. In r²SCAN the spin moments within atomic spheres are Mo 1.74, F 0.04 μB. This calculation leaves out the U, so its moments and gap differ from the ground state's. Without spin–orbit coupling, and on a rough k-mesh, the gap is about 2.6 eV.", "The easy axis is c. Spins at right angles to it, along [1 −1 0], cost 0.79 meV per magnetic atom more, so K = 0.75 MJ/m³.", "In meV per magnetic atom, the energy along [1 −1 0] less that along c is made of +0.79 from spin–orbit coupling in second variation and +0.00 from the dipolar fields between the atoms (without a sample's shape). Half the change in each element's spin–orbit energy is Sr +0.00, In −0.01, Mo +0.79, F +0.01. That splits what two elements cause together equally between them, and would add up to the first part if second order were exact.", "Orbital moments are means over a site's atoms, projected on orthogonalised (Löwdin) atomic orbitals, in second variation, and positive where parallel to the atom's spin.", "The dipolar part is summed over the spin density of the run without spin–orbit coupling. It leaves out each atom's field on itself, taking an atom to be all the points that lie nearest to it. With touching spheres as the atoms, it would be +0.01 meV per magnetic atom, in place of +0.00.", "In its projected form, r²SCAN sees the spin density only along the direction that is being tested, so a tilt of the spins away from that direction has no exchange field.", "The finest k-mesh has 384 points, with a smearing of 0.05 eV. The directions are compared by their free energies at that smearing. The PAW data and the cutoff, of 627 eV, are the defaults of the DFT code.", "The remaining notes are on the crystal's structure and ground state.", "The lowest calculated mixture of competing phases rests on the fitted energy of Mo, with which that metal's compounds are usually off by 0.1 eV for each of its atoms, and seldom by over 0.3. Alloys and other metal-rich compounds of Mo are left out in r²SCAN+U, and one of them might lower the mixture.", "The magnetic order is undecided, since the lowest states are too close to rank with confidence.", "The gap depends on the order: in r²SCAN+U and on the same k-points, another state, with opposed spins and no net moment, has a gap that is 0.20 eV wider."]}, "run_times": {"this_property": ["r²SCAN single point (18 atoms, 48 k-points, spin-polarised): 21 s on 4 vCPUs (Intel Xeon).", "NumPy and SciPy, dipolar sum over the spin density: 22 s on 4 vCPUs (Intel Xeon).", "r²SCAN single point with force-theorem magnetic anisotropy, continued from the converged state (18 atoms, 48 k-points, 384-point k-mesh for the non-self-consistent bands, spin-polarised): 2.4 min on 4 vCPUs (Intel Xeon).", "Together these used 13 vCPU-minutes."]}}